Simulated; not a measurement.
{"formula": "PN2H", "space_group": "P2_12_12_1", "property": "lattice thermal conductivity", "of": {"temperature_K": 600}, "method": {"name": "the phonons' Boltzmann equation with three-phonon, four-phonon and isotope scattering, and wave-like tunnelling between branches, on forces from r²SCAN", "program": "The DFT code, phono3py 4.13 and FourPhonon 1.3, with our own scripts for the force constants", "known_error": "In our tests near 300 K, some in PBEsol, crystals that were too anharmonic for this method or had imaginary modes came out at 0.3 to 4 times the measured value."}, "notes": ["The crystal is taken as perfectly ordered, and any mixing of its elements on one kind of site, as in a solid solution, would usually lower the conductivity, and greatly if their masses differ widely.", "An element's sites are numbered in the order in which the structure lists them.", "Wavevectors q are in the reciprocal axes of the conventional cell.", "The remaining notes are on the crystal's structure and ground state.", "The gap in r²SCAN is typically 20 to 30% too narrow, by our tests."], "caution": "Some of these results are doubtful; see the notes after them.", "structure": {"cell": {"a": 4.682, "b": 4.697, "c": 7.045}, "sites": [["P", "4a", 0.0191, 0.2395, 0.3849], ["N", "4a", 0.1473, 0.4827, 0.2359], ["N", "4a", 0.2134, 0.8986, 0.9894], ["H", "4a", 0.1467, 0.5492, 0.6944]], "relaxed_in": "r²SCAN", "starting_structure": "a calculated one from the Materials Project"}, "values": {"conductivity_W_per_m_K": null}, "ground_state": {"method": "r²SCAN", "program": "dft", "energy_above_hull_meV_per_atom": 0, "magnetic_order": "none"}, "notes_on_the_results": {"notes": ["The conductivity isn't settled, since the calculation gives its phonons a mean width of 49.4% of their frequencies, counting none as over 100%, which is too wide for the method, whose limit is 8%. That width may be the method's error, since the crystal has stiff bonds, with phonons up to 3446 cm⁻¹, and where such bonds swing, as in a molecular ion, this method can overstate four-phonon scattering. Without four-phonon scattering, whose calculated rates are unsure once they are so high, the mean width would be 2.1%. The fitted force constants give no imaginary phonon.", "The solution itself came to 2.55 W/(m K), as a mean over directions. That and the figures below may be far off, and count as no values. In our tests, crystals that were too anharmonic mostly came out at 0.4 to 0.9 times their measured conductivities, but CuI at 4 times. The force constants were fitted to the forces in 86 randomly displaced supercells, with Born charges found by perturbation theory with r²SCAN.", "By direction, the solution came to 3.33 W/(m K) along a, 2.26 along b and 2.07 along c.", "The heat capacity is 3.10 MJ/(m³ K). In displacements as large as classical thermal motion's, the cubic forces are 17% of the harmonic ones. The strongest bonds set that figure, which says little of a loosely held atom. Over all the modes, most of which carry little heat, the phonons' widths are on average 49.4% of their frequencies, and would be 2.1% without four-phonon scattering. Four-phonon collisions make 78% of the scattering of those that carry the heat.", "Half of the heat is carried by phonons below 124 cm⁻¹, and nine tenths below 761, in a spectrum that reaches 3446 and whose widest gap runs from 1386 to 3415. Half is carried by free paths of over 2.5 nm, in modes that hold 1.8% of the heat capacity. Half is carried by phonons that are faster than 5.1 km/s, and half by those that live longer than 0.48 ps. These medians follow whichever modes still carry the heat, so more scattering can raise them.", "By frequency, in steps of 100 cm⁻¹ from zero, the shares of the heat are 39, 40, 7, 1, 0, 0, 2, 3, 2 and 3%, with 3% above 1000. By branch, counted from the lowest at each wavevector, the first 6 carry 21, 23, 22, 11, 6 and 2%, and the other 42 together 15%.", "These are the 8 modes with the largest shares of the heat on this mesh of 405 wavevectors, each with its number of equivalent wavevectors, its frequency, speed and lifetime, and their joint share: branch 3 at q = (0, 0, 1/5), ×2, 76 cm⁻¹, 7.9 km/s, 5.0 ps, 5.7%; branch 1 at q = (1/9, 1/9, 0), ×4, 59 cm⁻¹, 5.7 km/s, 3.9 ps, 3.3%; branch 2 at q = (1/9, 0, 1/5), ×4, 65 cm⁻¹, 5.5 km/s, 3.4 ps, 2.9%; branch 1 at q = (1/9, 0, 0), ×2, 29 cm⁻¹, 5.0 km/s, 6.7 ps, 2.5%; branch 1 at q = (0, 1/9, 0), ×2, 31 cm⁻¹, 3.9 km/s, 10 ps, 2.2%; branch 2 at q = (0, 1/9, 0), ×2, 44 cm⁻¹, 5.5 km/s, 4.6 ps, 2.0%; branch 3 at q = (0, 1/9, 0), ×2, 59 cm⁻¹, 7.3 km/s, 2.4 ps, 1.8%; branch 3 at q = (1/9, 0, 1/5), ×4, 101 cm⁻¹, 7.3 km/s, 0.94 ps, 1.4%. The modes nearest Γ also stand for the longer waves that the mesh misses, so their shares, and those of the lowest frequencies, depend on the mesh. The four-phonon rates are sampled at random, so the lifetime and share of a mode that is scattered mostly that way can be far off.", "It would be the same with one isotope of each element, and the same by relaxation times, which treat every collision as resisting the flow. Tunnelling between modes gives 40% of it, or 1.0 W/(m K), which is left out of the shares of the heat above. Our own correction for the longest sound waves, which phono3py's mesh samples poorly, gives 8% of the conductivity. In grains of 100 nm, whose walls scatter every phonon, it is 2.42 W/(m K), or 95% as much. Of the heat in those grains, tunnelling aside, half is carried below 129 cm⁻¹ and nine tenths below 778, and the lowest three branches carry 63%. With the bulk crystal's tunnelling, the conductivity within such a grain is 3.22 W/(m K) along a, 2.13 along b and 1.92 along c. Tunnelling isn't calculated again for the mean values with one isotope of each element and in grains, but is held at 1.0 W/(m K). No value is given without four-phonon scattering, since it came out over three times as high or unphysical, as can happen where a mode has almost no three-phonon decay on the mesh.", "By the fitted force constants, the lowest optical mode at Γ is 100 cm⁻¹, with 71% of its kinetic energy on N (61% on N2 and 10% on N1) and 25% on P; and the lowest mode of the waves that double the cell, at q = (0, 0, 1/2), is 93 cm⁻¹, with 59% of its kinetic energy on N (32% on N2 and 27% on N1) and 36% on P.", "At 600 K its phonons are strongly damped. Heat then also shifts their frequencies, which is left out, and can change the value by a third or more. The widths and the four-phonon share may be too high, and the conductivity too low, since the crystal has stiff bonds, with phonons up to 3446 cm⁻¹, and where such bonds swing, as in a molecular ion, this method can overstate four-phonon scattering. Hydrogen's zero-point motion is large, and its effect on the force constants is left out. In our test, r²SCAN gave LiH 1.5 times its measured conductivity, and NaH 3 times a pressed pellet's.", "A separate calculation of its harmonic spectrum, by frozen waves, found no imaginary mode at its own wavevectors."]}, "run_times": {"this_property": ["Drawing of randomly displaced supercells: 2 s on 4 vCPUs (AMD EPYC).", "r²SCAN single point, 40 runs: from 8 s (48 atoms, 6 k-points) to 21 s (80 atoms, 4 k-points) on 4 vCPUs (AMD EPYC), summing to 8.6 min.", "r²SCAN single point, 50 runs: from 6 s (64 atoms, 2×2×2 k-mesh) to 15 s (80 atoms, 2×2×2 k-mesh) on 16 vCPUs, summing to 7.2 min.", "r²SCAN DFPT permittivity and Born charges with their ground state (16 atoms, 72 k-points, further k-points of its own for the field's response): 8 s on 16 vCPUs (AMD EPYC).", "phono3py and FourPhonon, phonon Boltzmann transport with three-phonon scattering and randomly sampled four-phonon processes, after a fit of force constants to given forces (16 atoms, 405 three-phonon q-points): 4.2 min on 16 vCPUs (Intel Xeon).", "Together these used 3.7 vCPU-hours."]}}